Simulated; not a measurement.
{"material": "amorphous SiO₂/largely crystalline HfO₂ with an oxide layer of 75% Mo and 25% Ba", "family": "dipole layers between amorphous silica and largely crystalline hafnia", "design": {"dopant": "Mo", "codopant": "Ba", "share": 25}, "added_cations_1e14_per_cm2": {"Ba": 1.81, "Mo": 5.44}, "method": "Learned potentials made this structure. NEP89 quenched the two films, and PET-MAD relaxed them, and then, with every mass set to 25 u, melted the middle of the stack at 5000 K, held it at 3200 K for 4.5 ps, cooled it to 1400 K in 9 ps and then to 100 K, and relaxed it. r²SCAN at 500 eV (PAW, Γ point, dipole correction) then relaxed it for up to 12 steps, towards 0.12 eV/Å. Atoms tagged 0 stayed where the potentials put them, and those tagged 2 moved as one body. The undoped stacks' and crystalline oxides' values were calculated beforehand in the DFT code, with the same PAW files. A threshold shift is the vacuum step of a blank, which is the same stack with a layer of HfO₂, less this stack's.", "check_against_measurements": "This method missed its check: for six elements, differences between mean shifts were 0.32 V off, where 0.25 was allowed and predicting no change gives 0.44. That supports a large change's direction, and not its size. The other quantities are unchecked. No measured shift was compared for Ba. No measured shift was compared for Mo.", "limits": "There is no silicon channel, gate metal or fixed charge, and the layer was put at the interface by hand. The potentials have no explicit long-range electrostatics. PET-MAD's energies favour large dipoles more than r²SCAN's do, so it probably exaggerates differences between layers. The slab's free faces can set its gap. The melt's height is fixed by an assumed volume for each oxide, which the added thickness mostly repeats.", "note": "This is one small glass. Its step scatters from glass to glass by 0.6 to 1.2 V, depending on the layer, so only the mean of many is a prediction. A state's shares are as the DFT code divides it among the atoms, and another division would give other shares.", "zero_of_the_shifts": "The blank only adds HfO₂ to HfO₂, which should shift nothing, yet its vacuum step lies 0.26 ± 0.05 V from that of the stack with no layer, for an unknown cause. So the zero of these shifts is unsure by about that much, and those from the blank were mostly more negative than the measured ones.", "threshold_shift_of_all_cells_V": {"mean": -0.727, "standard_error": 0.089, "cells": 125, "mean_from_the_stack_with_no_layer": -0.458}, "r2SCAN": {"vacuum_step_hafnia_less_silica_eV": -0.202, "slab_gap_eV": 2.3, "highest_filled_state_shares": {"O": 0.95, "Si": 0.0, "Hf": 0.05, "Mo": 0.0, "Ba": 0.0}, "lowest_empty_state_shares": {"O": 0.38, "Si": 0.0, "Hf": 0.03, "Mo": 0.59, "Ba": 0.01}, "threshold_shift_V": -1.088, "largest_force_left_eV_per_angstrom": 0.749, "dopants": {"Ba": {"effective_coordination_number": 5.84, "oxygen_bond_angstrom": 2.739, "share_of_its_oxygens_on_Si": 0.25, "share_of_its_oxygens_on_Hf": 0.33}, "Mo": {"effective_coordination_number": 3.89, "oxygen_bond_angstrom": 1.773, "share_of_its_oxygens_on_Si": 0.04, "share_of_its_oxygens_on_Hf": 0.5}}, "Si_O_Si_bridges": 47, "oxygens_on_one_Si": 2, "O_O_bonds": 0}, "structure_from_the_learned_potentials": {"cell_angstrom": [10.5, 10.5, 30.0], "elements": "O O O Si O Si Si Si Si O O O Si O O Si O O Si O Si O O Si O Si O Si O Si O O O O O Si O O Si O Si O O O O O O Si O O O O O O O Si O Si Si Si Si O Si O O O O O Si O O O O Hf O Hf Hf O O O O O O O O O Hf Hf O O O Hf O Hf O O O O Hf O Hf O O O Hf O Hf Hf O O O O Hf Hf Hf O Hf Hf O Hf O O O Hf Hf Hf O O O Hf O Hf O O O O O O O O Hf O O O O Mo Mo Mo O Ba O O O O O O Mo O O O O O O O O Ba O Mo O O Mo O", "tags": "1010011110010111110000110000100011111101010100100001000111101011010101002212212212222111212111222221221121112122122111121111221212211121211112221111111111111111111111111111", "positions_angstrom": [[3.165, 5.54, 9.393], [8.64, 5.703, 7.305], [2.443, 10.019, 9.207], [5.654, 4.928, 6.495], [6.681, 10.021, 8.605], [6.009, 0.968, 8.874], [0.807, 4.273, 11.692], [2.305, 6.948, 12.054], [1.746, 4.883, 8.957], [6.353, 4.644, 7.942], [8.553, 8.902, 7.187], [0.973, 2.715, 12.083], [1.719, 0.686, 8.286], [8.382, 0.99, 11.746], [7.81, 6.189, 11.623], [9.283, 10.271, 11.172], [4.637, 0.756, 9.643], [0.285, 0.19, 11.545], [2.967, 1.622, 5.717], [2.766, 3.223, 5.406], [8.082, 9.222, 8.684], [2.188, 3.916, 7.775], [7.842, 7.856, 9.555], [1.231, 1.442, 11.12], [8.873, 7.211, 5.158], [7.969, 4.474, 8.152], [9.904, 9.843, 5.146], [2.728, 4.519, 6.36], [9.79, 4.682, 12.05], [0.227, 0.651, 5.687], [0.451, 7.987, 6.528], [4.494, 1.259, 5.224], [7.427, 3.568, 11.881], [9.123, 10.126, 9.551], [8.456, 4.513, 9.672], [3.137, 7.162, 9.236], [1.134, 1.65, 9.493], [6.291, 8.146, 11.733], [8.563, 2.838, 5.764], [2.754, 1.031, 11.416], [8.208, 5.837, 5.734], [6.851, 1.926, 9.889], [2.876, 1.287, 7.311], [5.976, 1.495, 12.496], [8.455, 3.114, 7.378], [5.592, 3.574, 5.63], [1.692, 7.897, 13.121], [9.53, 8.482, 5.974], [0.432, 0.506, 7.303], [6.58, 5.996, 5.687], [1.726, 0.815, 5.025], [2.131, 7.526, 10.494], [4.114, 5.325, 6.621], [0.811, 6.047, 8.314], [7.326, 1.817, 5.349], [7.762, 7.755, 11.175], [4.053, 9.427, 11.449], [3.47, 0.005, 10.412], [4.778, 8.018, 11.223], [1.43, 6.865, 7.062], [7.14, 1.988, 11.49], [1.761, 5.754, 5.911], [8.403, 4.72, 11.262], [0.883, 4.215, 10.085], [8.563, 4.352, 5.079], [4.021, 6.919, 12.17], [5.712, 1.647, 7.463], [4.63, 7.681, 9.635], [5.797, 2.002, 5.892], [8.827, 8.82, 11.785], [2.737, 7.598, 7.692], [9.898, 2.016, 5.383], [8.153, 3.043, 23.162], [9.627, 10.042, 24.546], [1.5, 4.866, 21.294], [9.628, 3.042, 24.546], [1.789, 8.292, 23.443], [4.272, 8.283, 21.119], [0.422, 4.79, 24.914], [2.902, 6.542, 23.158], [5.909, 2.815, 15.191], [5.623, 6.544, 22.965], [8.481, 1.294, 24.975], [3.23, 4.792, 24.973], [8.151, 6.545, 23.162], [1.771, 3.02, 19.48], [5.538, 2.903, 20.822], [2.895, 1.285, 19.733], [0.422, 8.293, 24.917], [6.727, 6.49, 19.476], [5.622, 10.042, 22.965], [2.797, 8.304, 19.681], [6.764, 4.735, 21.337], [0.075, 6.579, 20.879], [0.376, 3.042, 22.958], [5.671, 1.292, 24.922], [2.905, 3.042, 23.158], [8.482, 8.294, 24.975], [4.376, 3.041, 24.549], [1.539, 1.274, 21.35], [7.04, 1.294, 23.45], [3.229, 1.293, 24.972], [1.435, 6.636, 19.44], [7.655, 7.898, 17.434], [7.041, 4.793, 23.448], [6.8, 8.381, 21.269], [5.283, 6.473, 20.842], [0.025, 10.157, 20.892], [0.373, 10.041, 22.959], [9.457, 8.384, 21.052], [0.374, 6.543, 22.96], [8.483, 4.795, 24.974], [8.008, 8.163, 19.585], [7.038, 8.294, 23.452], [1.792, 4.791, 23.443], [9.569, 1.354, 20.736], [2.623, 4.961, 19.58], [5.926, 2.759, 17.48], [4.433, 2.511, 18.926], [4.373, 10.042, 24.549], [3.91, 6.62, 19.277], [7.724, 4.469, 17.108], [7.892, 1.812, 17.143], [8.027, 4.877, 19.699], [1.79, 1.293, 23.442], [9.627, 6.543, 24.546], [0.921, 0.748, 16.982], [5.671, 4.792, 24.919], [4.257, 4.628, 20.797], [4.374, 6.541, 24.549], [5.626, 3.042, 22.964], [5.458, 10.05, 20.83], [5.351, 0.825, 17.054], [3.95, 10.036, 19.331], [3.229, 8.292, 24.971], [10.072, 9.051, 16.067], [0.422, 1.293, 24.914], [4.198, 1.307, 21.2], [1.53, 8.345, 21.302], [6.684, 1.219, 21.293], [0.175, 2.999, 20.807], [2.901, 10.043, 23.159], [8.15, 10.043, 23.162], [5.67, 8.292, 24.924], [3.19, 3.242, 15.385], [0.489, 9.719, 17.587], [6.193, 9.738, 17.097], [3.389, 4.732, 16.235], [9.65, 6.348, 16.226], [5.899, 5.658, 13.867], [7.757, 7.372, 14.544], [3.55, 6.093, 15.119], [10.079, 3.232, 15.872], [4.289, 3.604, 12.998], [2.18, 4.906, 17.516], [3.8, 0.896, 14.213], [8.704, 7.719, 15.97], [9.219, 6.524, 19.32], [5.011, 8.614, 16.525], [1.42, 10.2, 19.384], [1.917, 8.628, 17.517], [6.822, 3.252, 19.236], [1.839, 5.378, 12.215], [7.386, 9.857, 15.859], [6.616, 9.677, 19.002], [2.814, 9.005, 14.931], [4.995, 4.559, 17.034], [8.993, 3.216, 17.171], [9.477, 4.721, 21.107], [9.564, 9.572, 18.782], [4.861, 2.214, 13.853], [9.646, 3.537, 18.869]]}, "structure_after_r2SCAN": {"cell_angstrom": [10.5, 10.5, 30.0], "elements": "O O O Si O Si Si Si Si O O O Si O O Si O O Si O Si O O Si O Si O Si O Si O O O O O Si O O Si O Si O O O O O O Si O O O O O O O Si O Si Si Si Si O Si O O O O O Si O O O O Hf O Hf Hf O O O O O O O O O Hf Hf O O O Hf O Hf O O O O Hf O Hf O O O Hf O Hf Hf O O O O Hf Hf Hf O Hf Hf O Hf O O O Hf Hf Hf O O O Hf O Hf O O O O O O O O Hf O O O O Mo Mo Mo O Ba O O O O O O Mo O O O O O O O O Ba O Mo O O Mo O", "tags": "1010011110010111110000110000100011111101010100100001000111101011010101002212212212222111212111222221221121112122122111121111221212211121211112221111111111111111111111111111", "positions_angstrom": [[3.173, 5.551, 9.385], [8.64, 5.703, 7.305], [2.44, 10.044, 9.222], [5.654, 4.928, 6.495], [6.681, 10.021, 8.605], [6.017, 0.969, 8.867], [0.767, 4.322, 11.698], [2.207, 7.025, 12.035], [1.754, 4.889, 8.96], [6.353, 4.644, 7.942], [8.553, 8.902, 7.187], [0.899, 2.753, 12.077], [1.719, 0.686, 8.286], [8.31, 0.937, 11.753], [7.707, 6.199, 11.639], [9.263, 10.252, 11.182], [4.65, 0.773, 9.654], [0.257, 0.226, 11.55], [2.967, 1.622, 5.717], [2.766, 3.223, 5.406], [8.082, 9.222, 8.684], [2.188, 3.916, 7.775], [7.826, 7.857, 9.556], [1.184, 1.491, 11.103], [8.873, 7.211, 5.158], [7.969, 4.474, 8.152], [9.904, 9.843, 5.146], [2.728, 4.519, 6.36], [9.752, 4.758, 12.026], [0.227, 0.651, 5.687], [0.451, 7.987, 6.528], [4.494, 1.259, 5.224], [7.426, 3.546, 11.861], [9.128, 10.111, 9.556], [8.433, 4.546, 9.677], [3.122, 7.176, 9.24], [1.098, 1.66, 9.472], [6.245, 8.228, 11.7], [8.563, 2.838, 5.764], [2.733, 1.133, 11.38], [8.208, 5.837, 5.734], [6.895, 1.938, 9.83], [2.876, 1.287, 7.311], [5.829, 1.522, 12.305], [8.455, 3.114, 7.378], [5.592, 3.574, 5.63], [1.46, 8.013, 12.976], [9.53, 8.482, 5.974], [0.432, 0.506, 7.303], [6.58, 5.996, 5.687], [1.726, 0.815, 5.025], [2.076, 7.532, 10.45], [4.114, 5.325, 6.621], [0.811, 6.047, 8.314], [7.326, 1.817, 5.349], [7.704, 7.763, 11.176], [3.988, 9.493, 11.481], [3.455, 0.066, 10.418], [4.716, 8.083, 11.26], [1.43, 6.865, 7.062], [7.124, 1.987, 11.44], [1.761, 5.754, 5.911], [8.346, 4.751, 11.271], [0.898, 4.229, 10.096], [8.563, 4.352, 5.079], [3.923, 7.017, 12.212], [5.712, 1.647, 7.463], [4.589, 7.731, 9.674], [5.797, 2.002, 5.892], [8.808, 8.795, 11.789], [2.737, 7.598, 7.692], [9.898, 2.016, 5.383], [7.414, 3.57, 23.046], [8.888, 10.57, 24.43], [0.781, 5.412, 21.154], [8.89, 3.57, 24.43], [1.051, 8.819, 23.327], [3.545, 8.804, 20.998], [-0.316, 5.318, 24.798], [2.164, 7.069, 23.042], [5.608, 2.918, 14.975], [4.885, 7.071, 22.849], [7.743, 1.821, 24.859], [2.492, 5.32, 24.857], [7.412, 7.073, 23.046], [1.073, 3.543, 19.358], [4.824, 3.426, 20.682], [2.188, 1.802, 19.606], [-0.317, 8.82, 24.801], [6.016, 7.007, 19.371], [4.884, 10.57, 22.849], [2.089, 8.829, 19.564], [6.028, 5.24, 21.226], [-0.618, 7.115, 20.769], [-0.363, 3.569, 22.842], [4.932, 1.819, 24.806], [2.166, 3.57, 23.042], [7.743, 8.822, 24.859], [3.638, 3.568, 24.432], [0.807, 1.805, 21.233], [6.301, 1.821, 23.334], [2.491, 1.82, 24.856], [0.712, 7.175, 19.289], [7.002, 8.42, 17.356], [6.303, 5.321, 23.332], [6.064, 8.905, 21.162], [4.556, 6.991, 20.719], [-0.686, 10.687, 20.784], [-0.365, 10.568, 22.843], [8.732, 8.925, 20.956], [-0.365, 7.07, 22.844], [7.744, 5.322, 24.858], [7.297, 8.68, 19.51], [6.299, 8.821, 23.336], [1.053, 5.318, 23.327], [8.859, 1.889, 20.559], [1.895, 5.5, 19.426], [5.273, 3.146, 17.342], [3.772, 2.945, 18.771], [3.635, 10.569, 24.433], [3.199, 7.148, 19.15], [6.898, 4.746, 16.674], [7.25, 2.162, 17.217], [7.33, 5.4, 19.646], [1.052, 1.82, 23.326], [8.888, 7.07, 24.43], [0.157, 1.347, 16.976], [4.932, 5.319, 24.803], [3.534, 5.134, 20.624], [3.636, 7.068, 24.433], [4.887, 3.569, 22.848], [4.736, 10.578, 20.714], [4.682, 1.226, 16.932], [3.249, 10.554, 19.218], [2.49, 8.82, 24.855], [9.452, 9.545, 15.925], [-0.317, 1.821, 24.798], [3.464, 1.845, 21.083], [0.798, 8.865, 21.177], [5.957, 1.754, 21.145], [-0.524, 3.513, 20.696], [2.163, 10.57, 23.043], [7.412, 10.571, 23.046], [4.931, 8.82, 24.808], [1.889, 3.877, 14.953], [-0.192, 10.26, 17.476], [5.564, 10.162, 16.974], [2.513, 5.126, 15.918], [9.056, 6.824, 16.344], [5.508, 5.749, 14.214], [7.246, 7.712, 14.525], [2.898, 6.562, 14.979], [9.358, 3.535, 15.774], [4.039, 3.688, 12.882], [1.529, 5.401, 17.37], [3.5, 1.139, 14.178], [8.126, 8.18, 15.951], [8.497, 7.038, 19.252], [4.382, 9.019, 16.457], [0.725, 10.711, 19.284], [1.276, 9.222, 17.384], [6.089, 3.851, 19.051], [1.787, 5.444, 12.212], [6.71, 10.287, 15.685], [5.932, 10.185, 18.887], [2.252, 9.326, 14.839], [4.186, 4.626, 16.466], [8.256, 3.63, 17.042], [8.765, 5.221, 21.022], [8.889, 10.047, 18.644], [4.674, 2.267, 13.62], [8.903, 4.136, 18.698]]}, "run_times": ["melt and quench of 2 cells with the learned potential PET-MAD, 64 runs (172 atoms): 2,215 to 5,011 s each on 4 vCPUs (AMD EPYC, Intel Xeon).", "r²SCAN relaxation, 128 runs (172 atoms): 112 to 2,247 s each on 16 vCPUs (AMD EPYC, Intel Xeon).", "HSE06 single point, 4 runs (172 atoms): 556 to 752 s each on 16 vCPUs (AMD EPYC, Intel Xeon)."]}